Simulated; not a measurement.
{"formula": "Gd2Ni2Cu", "space_group": "Immm", "property": "Mössbauer parameters", "of": {"nucleus": "155Gd"}, "method": {"name": "r²SCAN", "program": "dft", "known_error": "In our tests its isomer shifts missed 17 measured ones by 0.02 mm/s on average, of a range of 0.7."}, "notes": ["The parameters are for atoms at rest. Velocities are for the γ ray of 86.5 keV. The coupling is eQVzz, for the ground level's tabulated quadrupole moment Q of +1270 mb (Stone, IAEA, INDC(NDS)-0833, 2021).", "The isomer shift is against a source in SmPd₃, from the density at the nucleus by a straight line that is fitted to the measured shifts of 17 sites. Thirteen of those sites are in closely related silicides, and none is in an oxide. In our tests on three metals, Vzz was 0.4 to 1.6 times the measured one.", "Spin–orbit coupling is left out, which can move the gradients at and beside Gd. In our tests it moved some heavy elements' by next to nothing, and Bi's in Bi₂Se₃ by over half.", "The gradients are those of the magnetic state, whose order, uneven filling of the orbitals or slight distortion can give a site a gradient or an asymmetry that the structure's symmetry forbids.", "The remaining notes are on the crystal's structure and ground state.", "r²SCAN can choose the wrong magnetic order in a metal."], "caution": "The crystal's structure or ground state is in some doubt; see the notes after the results.", "values": {"sites": {"Gd": {"isomer_shift_mm_per_s": 0.06, "quadrupole_coupling_mm_per_s": 4.06, "Vzz_1e21_V_per_m2": 9.23, "asymmetry": 0.21, "Vzz_axis": "along b"}}}, "structure": {"cell": {"a": 4.204, "b": 5.216, "c": 8.199}, "sites": [["Gd", "4i", 0, 0, 0.3016], ["Ni", "4g", 0, 0.2574, 0], ["Cu", "2b", 0, 0.5, 0.5]], "relaxed_in": "r²SCAN", "starting_structure": "a guess, made by putting other elements into another crystal's structure, and relaxing or resizing it with learned potentials"}, "ground_state": {"method": "r²SCAN", "program": "dft", "energy_above_hull_meV_per_atom": 0, "magnetic_order": "ferromagnetic", "kind_of_order_is_decided_in_this_method": false}, "notes_on_the_results": {"notes": ["No hyperfine field is given, since in our tests at Eu and Gd its contact part was 3 to 8 times the whole measured field.", "The remaining notes are on the crystal's structure and ground state.", "The magnetic order is undecided, since the lowest states are too close to rank with confidence."]}, "run_times": {"this_property": ["r²SCAN single point with electric field gradients, 2 runs (5 atoms, spin-polarised): 28 s (2,025 k-points) and 1.7 min (4,608 k-points) on 16 vCPUs."]}}